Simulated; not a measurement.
{"material": "amorphous SiO₂/largely crystalline HfO₂ with an oxide layer of 75% V and 25% Y", "family": "dipole layers between amorphous silica and largely crystalline hafnia", "design": {"dopant": "V", "codopant": "Y", "share": 25}, "added_cations_1e14_per_cm2": {"V": 5.44, "Y": 1.81}, "method": "Learned potentials made this structure. NEP89 quenched the two films, and PET-MAD relaxed them, and then, with every mass set to 25 u, melted the middle of the stack at 5000 K, held it at 3200 K for 4.5 ps, cooled it to 1400 K in 9 ps and then to 100 K, and relaxed it. r²SCAN at 500 eV (PAW, Γ point, dipole correction) then relaxed it for up to 12 steps, towards 0.12 eV/Å. Atoms tagged 0 stayed where the potentials put them, and those tagged 2 moved as one body. The undoped stacks' and crystalline oxides' values were calculated beforehand in the DFT code, with the same PAW files. A threshold shift is the vacuum step of a blank, which is the same stack with a layer of HfO₂, less this stack's.", "check_against_measurements": "This method missed its check: for six elements, differences between mean shifts were 0.32 V off, where 0.25 was allowed and predicting no change gives 0.44. That supports a large change's direction, and not its size. The other quantities are unchecked. No measured shift was compared for V. Measured with Y alone, in other stacks: −0.14 V for 0.1 nm of its oxide, and −0.22 V for 0.7 nm (Zheng et al., IEEE Transactions on Electron Devices, 2022).", "limits": "There is no silicon channel, gate metal or fixed charge, and the layer was put at the interface by hand. The potentials have no explicit long-range electrostatics. PET-MAD's energies favour large dipoles more than r²SCAN's do, so it probably exaggerates differences between layers. The slab's free faces can set its gap. The melt's height is fixed by an assumed volume for each oxide, which the added thickness mostly repeats.", "note": "This is one small glass. Its step scatters from glass to glass by 0.6 to 1.2 V, depending on the layer, so only the mean of many is a prediction. A state's shares are as the DFT code divides it among the atoms, and another division would give other shares.", "zero_of_the_shifts": "The blank only adds HfO₂ to HfO₂, which should shift nothing, yet its vacuum step lies 0.26 ± 0.05 V from that of the stack with no layer, for an unknown cause. So the zero of these shifts is unsure by about that much, and those from the blank were mostly more negative than the measured ones.", "threshold_shift_of_all_cells_V": {"mean": -0.318, "standard_error": 0.074, "cells": 126, "mean_from_the_stack_with_no_layer": -0.05}, "r2SCAN": {"vacuum_step_hafnia_less_silica_eV": -1.91, "slab_gap_eV": 2.181, "highest_filled_state_shares": {"O": 0.95, "Si": 0.03, "Hf": 0.0, "V": 0.0, "Y": 0.01}, "lowest_empty_state_shares": {"O": 0.26, "Si": 0.01, "Hf": 0.01, "V": 0.71, "Y": 0.0}, "threshold_shift_V": 0.27, "largest_force_left_eV_per_angstrom": 0.107, "dopants": {"V": {"effective_coordination_number": 3.9, "oxygen_bond_angstrom": 1.711, "share_of_its_oxygens_on_Si": 0.23, "share_of_its_oxygens_on_Hf": 0.41}, "Y": {"effective_coordination_number": 5.89, "oxygen_bond_angstrom": 2.311, "share_of_its_oxygens_on_Si": 0.08, "share_of_its_oxygens_on_Hf": 0.62}}, "Si_O_Si_bridges": 45, "oxygens_on_one_Si": 6, "O_O_bonds": 0}, "HSE06_on_that_structure": {"vacuum_step_hafnia_less_silica_eV": -2.007, "slab_gap_eV": 3.4}, "structure_from_the_learned_potentials": {"cell_angstrom": [10.5, 10.5, 30.0], "elements": "O O Si O Si O Si O O O O Si O Si O O Si O O O O O O Si O O O O Si O O O Si Si Si O O Si O O Si O Si O O Si Si O O Si O Si Si O Si Si O O O O O O O O O O O Si O O Si Si O O Hf Hf O O O Hf Hf O O O O Hf Hf O Hf O Hf Hf O O O O O O O Hf Hf O O O O O O O O O Hf Hf O O O Hf Hf O O Hf O Hf O O O O Hf O Hf Hf O Hf Hf O O O O O Hf O Hf O O O V O O O O O O O O Y O V V O O O V O O V Y O O O O V", "tags": "00001100111011010101000000110000100001011011001110101111010001100100101011122122111212212221211121221111211112211212122221222111222112221212122111111111111111111111111111", "positions_angstrom": [[2.664, 7.051, 7.59], [5.564, 3.476, 8.062], [6.219, 0.589, 7.091], [2.446, 10.055, 9.001], [4.769, 5.714, 13.593], [9.158, 9.335, 12.526], [6.163, 3.412, 6.561], [1.375, 8.033, 5.557], [2.067, 1.551, 18.809], [6.789, 6.743, 10.166], [8.008, 10.274, 10.358], [8.824, 4.387, 7.379], [5.345, 5.828, 12.086], [5.475, 2.542, 11.53], [7.292, 1.156, 8.204], [9.618, 3.811, 11.931], [5.41, 6.345, 6.068], [4.14, 7.02, 9.968], [6.736, 7.254, 5.758], [0.088, 10.204, 10.323], [0.376, 8.959, 7.809], [8.032, 5.595, 8.059], [9.531, 3.603, 8.619], [0.558, 3.048, 8.641], [3.46, 4.846, 8.64], [6.916, 9.828, 6.357], [6.917, 2.986, 12.276], [5.4, 8.417, 11.769], [0.179, 8.973, 6.21], [4.008, 6.889, 5.373], [3.392, 2.081, 8.662], [5.607, 4.732, 5.744], [0.715, 3.85, 11.491], [7.649, 8.38, 6.549], [3.836, 6.4, 8.517], [9.908, 4.815, 6.238], [5.872, 1.86, 6.094], [9.309, 10.404, 11.326], [5.21, 6.528, 7.666], [1.179, 7.908, 10.168], [8.456, 2.694, 11.72], [7.77, 8.082, 8.159], [5.428, 6.999, 10.968], [9.367, 6.807, 10.013], [9.162, 8.438, 5.911], [3.307, 0.58, 8.039], [8.011, 6.811, 9.129], [9.213, 1.307, 12.161], [6.913, 5.199, 19.231], [0.934, 4.253, 6.133], [0.984, 5.372, 10.968], [4.21, 3.451, 8.925], [7.26, 1.1, 9.806], [4.32, 2.29, 12.631], [1.013, 9.295, 9.304], [3.123, 3.072, 13.46], [0.987, 2.714, 5.511], [4.765, 3.55, 10.46], [1.383, 4.032, 7.662], [1.86, 5.415, 5.5], [4.829, 0.07, 7.787], [1.008, 2.925, 10.171], [8.113, 2.417, 10.169], [2.594, 0.757, 6.584], [7.766, 3.491, 6.579], [5.84, 1.221, 10.611], [0.278, 0.039, 5.704], [2.464, 6.873, 5.97], [2.967, 2.359, 14.877], [0.528, 1.597, 7.893], [0.224, 6.81, 10.929], [1.073, 1.298, 6.363], [9.789, 6.56, 17.508], [2.268, 3.381, 20.632], [8.537, 5.186, 20.564], [2.434, 8.71, 24.206], [0.964, 8.713, 22.812], [5.919, 1.808, 15.352], [8.934, 8.721, 22.605], [2.436, 1.708, 24.205], [8.668, 8.715, 20.412], [10.064, 10.42, 20.976], [7.484, 7.058, 20.726], [1.288, 10.461, 24.626], [10.065, 1.616, 18.992], [2.435, 5.206, 24.203], [10.352, 3.459, 23.09], [0.21, 3.965, 16.791], [7.689, 5.211, 24.19], [3.733, 6.958, 24.576], [5.098, 6.96, 23.1], [3.407, 1.711, 20.501], [3.732, 10.459, 24.581], [10.116, 3.431, 20.949], [8.124, 7.476, 14.433], [4.716, 1.773, 18.959], [8.935, 1.71, 22.608], [7.237, 1.715, 18.955], [0.967, 5.208, 22.807], [5.096, 10.46, 23.103], [3.131, 5.298, 20.612], [5.687, 3.809, 17.271], [4.846, 0.025, 20.904], [2.029, 8.894, 18.929], [3.681, 8.714, 22.62], [7.534, 3.39, 20.863], [9.992, 6.902, 20.679], [4.777, 3.534, 20.903], [2.21, 7.117, 20.703], [6.21, 8.711, 22.807], [5.099, 3.459, 23.1], [0.862, 3.298, 19.095], [9.334, 4.307, 18.842], [6.212, 1.708, 22.813], [6.024, 5.257, 14.582], [10.354, 6.96, 23.089], [3.41, 8.762, 20.52], [8.985, 6.963, 24.558], [6.542, 10.458, 24.625], [7.687, 8.711, 24.192], [8.938, 5.212, 22.605], [6.007, 7.054, 19.29], [1.288, 3.46, 24.627], [8.984, 10.463, 24.568], [3.684, 1.707, 22.619], [2.273, 0.008, 20.86], [0.842, 10.497, 19.391], [5.227, 0.074, 17.124], [7.69, 1.709, 24.196], [10.35, 10.463, 23.093], [3.732, 3.456, 24.576], [6.024, 10.458, 19.177], [8.689, 1.701, 20.476], [6.212, 5.211, 22.806], [6.543, 3.464, 24.621], [1.291, 6.957, 24.621], [4.772, 6.941, 20.989], [8.983, 3.462, 24.561], [0.86, 7.224, 19.011], [3.684, 5.206, 22.62], [6.108, 3.341, 19.362], [0.966, 1.711, 22.811], [6.544, 6.962, 24.62], [7.544, 10.407, 20.627], [6.255, 5.169, 16.298], [4.225, 5.602, 16.241], [4.201, 5.701, 18.895], [10.251, 8.591, 15.077], [1.996, 6.712, 17.298], [5.467, 9.744, 14.377], [9.983, 8.909, 18.802], [4.798, 8.726, 19.078], [3.624, 4.616, 13.663], [4.038, 2.193, 16.696], [1.722, 3.275, 12.615], [9.434, 4.873, 17.219], [3.119, 5.462, 17.453], [7.74, 10.212, 16.054], [7.998, 4.657, 16.242], [2.668, 3.786, 17.595], [4.503, 8.784, 13.26], [3.121, 9.466, 12.941], [7.307, 8.684, 18.72], [9.498, 8.075, 13.688], [8.502, 8.253, 16.598], [10.4, 7.049, 12.518], [6.487, 6.683, 17.068], [4.212, 7.193, 13.98], [1.418, 5.264, 19.323], [6.166, 0.213, 15.679]]}, "structure_after_r2SCAN": {"cell_angstrom": [10.5, 10.5, 30.0], "elements": "O O Si O Si O Si O O O O Si O Si O O Si O O O O O O Si O O O O Si O O O Si Si Si O O Si O O Si O Si O O Si Si O O Si O Si Si O Si Si O O O O O O O O O O O Si O O Si Si O O Hf Hf O O O Hf Hf O O O O Hf Hf O Hf O Hf Hf O O O O O O O Hf Hf O O O O O O O O O Hf Hf O O O Hf Hf O O Hf O Hf O O O O Hf O Hf Hf O Hf Hf O O O O O Hf O Hf O O O V O O O O O O O O Y O V V O O O V O O V Y O O O O V", "tags": "00001100111011010101000000110000100001011011001110101111010001100100101011122122111212212221211121221111211112211212122221222111222112221212122111111111111111111111111111", "positions_angstrom": [[2.664, 7.051, 7.59], [5.564, 3.476, 8.062], [6.219, 0.589, 7.091], [2.446, 10.055, 9.001], [4.735, 5.85, 13.515], [9.228, 9.392, 12.478], [6.163, 3.412, 6.561], [1.375, 8.033, 5.557], [2.155, 1.732, 18.511], [6.785, 6.724, 10.137], [7.998, 10.322, 10.372], [8.824, 4.387, 7.379], [5.273, 5.886, 12.0], [5.477, 2.596, 11.521], [7.292, 1.156, 8.204], [9.607, 3.878, 11.892], [5.41, 6.345, 6.068], [4.122, 7.086, 9.934], [6.736, 7.254, 5.758], [0.087, 10.261, 10.276], [0.376, 8.959, 7.809], [8.032, 5.595, 8.059], [9.531, 3.603, 8.619], [0.558, 3.048, 8.641], [3.46, 4.846, 8.64], [6.916, 9.828, 6.357], [6.917, 3.037, 12.264], [5.454, 8.491, 11.661], [0.179, 8.973, 6.21], [4.008, 6.889, 5.373], [3.392, 2.081, 8.662], [5.607, 4.732, 5.744], [0.699, 3.9, 11.444], [7.649, 8.38, 6.549], [3.836, 6.4, 8.517], [9.908, 4.815, 6.238], [5.872, 1.86, 6.094], [9.328, 10.473, 11.285], [5.21, 6.528, 7.666], [1.184, 7.95, 10.156], [8.45, 2.753, 11.697], [7.77, 8.082, 8.159], [5.426, 7.051, 10.899], [9.357, 6.847, 10.024], [9.162, 8.438, 5.911], [3.307, 0.58, 8.039], [8.016, 6.813, 9.117], [9.228, 1.372, 12.126], [6.985, 5.406, 18.986], [0.934, 4.253, 6.133], [0.976, 5.399, 10.875], [4.21, 3.451, 8.925], [7.24, 1.132, 9.803], [4.31, 2.39, 12.614], [1.01, 9.324, 9.283], [3.111, 3.19, 13.405], [0.987, 2.714, 5.511], [4.774, 3.591, 10.446], [1.383, 4.032, 7.662], [1.86, 5.415, 5.5], [4.829, 0.07, 7.787], [0.997, 2.923, 10.173], [8.084, 2.46, 10.156], [2.594, 0.757, 6.584], [7.766, 3.491, 6.579], [5.828, 1.261, 10.618], [0.278, 0.039, 5.704], [2.464, 6.873, 5.97], [2.925, 2.458, 14.804], [0.528, 1.597, 7.893], [0.239, 6.844, 10.886], [1.073, 1.298, 6.363], [9.84, 6.74, 17.27], [2.311, 3.573, 20.339], [8.605, 5.392, 20.292], [2.466, 8.922, 23.929], [0.996, 8.925, 22.535], [6.002, 2.018, 15.131], [8.967, 8.933, 22.328], [2.468, 1.92, 23.928], [8.724, 8.92, 20.149], [10.119, 10.617, 20.687], [7.532, 7.275, 20.478], [1.32, 10.674, 24.349], [10.142, 1.83, 18.72], [2.467, 5.418, 23.926], [10.384, 3.672, 22.813], [0.334, 4.165, 16.554], [7.721, 5.424, 23.913], [3.765, 7.171, 24.299], [5.13, 7.173, 22.823], [3.45, 1.911, 20.234], [3.764, 10.671, 24.304], [10.158, 3.655, 20.67], [8.286, 7.584, 14.405], [4.8, 1.958, 18.73], [8.967, 1.923, 22.331], [7.311, 1.925, 18.696], [0.999, 5.421, 22.53], [5.128, 10.672, 22.826], [3.168, 5.498, 20.343], [5.74, 3.989, 17.055], [4.885, 0.224, 20.645], [2.093, 9.098, 18.644], [3.713, 8.926, 22.343], [7.593, 3.598, 20.603], [10.04, 7.111, 20.386], [4.813, 3.754, 20.634], [2.253, 7.325, 20.421], [6.242, 8.924, 22.53], [5.131, 3.672, 22.822], [0.945, 3.5, 18.769], [9.384, 4.482, 18.555], [6.245, 1.921, 22.536], [6.079, 5.425, 14.396], [10.386, 7.173, 22.812], [3.458, 8.964, 20.242], [9.018, 7.176, 24.281], [6.574, 10.67, 24.348], [7.72, 8.924, 23.914], [8.97, 5.425, 22.328], [6.068, 7.258, 19.039], [1.32, 3.673, 24.35], [9.016, 10.675, 24.291], [3.716, 1.919, 22.342], [2.311, 0.214, 20.583], [0.907, 10.702, 19.101], [5.356, 0.254, 16.888], [7.722, 1.922, 23.919], [10.382, 10.675, 22.816], [3.765, 3.668, 24.298], [6.093, 10.665, 18.943], [8.76, 1.923, 20.199], [6.245, 5.424, 22.528], [6.575, 3.676, 24.344], [1.323, 7.17, 24.344], [4.809, 7.15, 20.719], [9.015, 3.674, 24.284], [0.929, 7.424, 18.72], [3.716, 5.419, 22.342], [6.173, 3.55, 19.123], [0.998, 1.924, 22.534], [6.576, 7.174, 24.342], [7.6, 10.616, 20.371], [6.358, 5.336, 16.097], [4.304, 5.804, 16.008], [4.257, 5.918, 18.639], [10.403, 8.79, 14.977], [2.053, 6.894, 17.022], [5.688, 9.887, 14.18], [10.032, 9.113, 18.499], [4.866, 8.933, 18.82], [3.607, 4.734, 13.635], [4.113, 2.32, 16.515], [1.71, 3.389, 12.583], [9.524, 5.055, 16.945], [3.187, 5.652, 17.201], [7.9, 10.496, 15.861], [8.075, 4.782, 16.01], [2.77, 3.973, 17.387], [4.609, 8.946, 13.141], [3.269, 9.716, 12.833], [7.373, 8.889, 18.472], [9.648, 8.168, 13.633], [8.627, 8.527, 16.475], [10.5, 7.086, 12.493], [6.557, 6.854, 16.853], [4.222, 7.364, 13.843], [1.466, 5.467, 19.059], [6.315, 0.431, 15.459]]}, "run_times": ["melt and quench of 2 cells with the learned potential PET-MAD, 64 runs (170 atoms): 2,615 to 6,395 s each on 4 vCPUs (AMD EPYC, Intel Xeon).", "r²SCAN relaxation, 128 runs (170 atoms): 99 to 728 s each on 16 vCPUs (AMD EPYC, Intel Xeon).", "HSE06 single point, 4 runs (170 atoms): 606 to 1,028 s each on 16 vCPUs (AMD EPYC, Intel Xeon)."]}